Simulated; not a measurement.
{"material": "amorphous SiO₂/largely crystalline HfO₂ with an oxide layer of 50% Sc and 50% Y", "family": "dipole layers between amorphous silica and largely crystalline hafnia", "design": {"dopant": "Y", "codopant": "Sc", "share": 50}, "added_cations_1e14_per_cm2": {"Sc": 3.63, "Y": 3.63}, "method": "Learned potentials made this structure. NEP89 quenched the two films, and PET-MAD relaxed them, and then, with every mass set to 25 u, melted the middle of the stack at 5000 K, held it at 3200 K for 4.5 ps, cooled it to 1400 K in 9 ps and then to 100 K, and relaxed it. r²SCAN at 500 eV (PAW, Γ point, dipole correction) then relaxed it for up to 12 steps, towards 0.12 eV/Å. Atoms tagged 0 stayed where the potentials put them, and those tagged 2 moved as one body. The undoped stacks' and crystalline oxides' values were calculated beforehand in the DFT code, with the same PAW files. A threshold shift is the vacuum step of a blank, which is the same stack with a layer of HfO₂, less this stack's.", "check_against_measurements": "This method missed its check: for six elements, differences between mean shifts were 0.32 V off, where 0.25 was allowed and predicting no change gives 0.44. That supports a large change's direction, and not its size. The other quantities are unchecked. Measured with Sc alone, in other stacks: −0.05 V for a whole film of its oxide, with fixed charge taken out (Adachi et al., ECS Transactions 11(4), 157, 2007). Measured with Y alone, in other stacks: −0.14 V for 0.1 nm of its oxide, and −0.22 V for 0.7 nm (Zheng et al., IEEE Transactions on Electron Devices, 2022).", "limits": "There is no silicon channel, gate metal or fixed charge, and the layer was put at the interface by hand. The potentials have no explicit long-range electrostatics. PET-MAD's energies favour large dipoles more than r²SCAN's do, so it probably exaggerates differences between layers. The slab's free faces can set its gap. The melt's height is fixed by an assumed volume for each oxide, which the added thickness mostly repeats.", "note": "This is one small glass. Its step scatters from glass to glass by 0.6 to 1.2 V, depending on the layer, so only the mean of many is a prediction. A state's shares are as the DFT code divides it among the atoms, and another division would give other shares.", "zero_of_the_shifts": "The blank only adds HfO₂ to HfO₂, which should shift nothing, yet its vacuum step lies 0.26 ± 0.05 V from that of the stack with no layer, for an unknown cause. So the zero of these shifts is unsure by about that much, and those from the blank were mostly more negative than the measured ones.", "threshold_shift_of_all_cells_V": {"mean": -0.287, "standard_error": 0.081, "cells": 128, "mean_from_the_stack_with_no_layer": -0.023}, "r2SCAN": {"vacuum_step_hafnia_less_silica_eV": -0.682, "slab_gap_eV": 4.235, "highest_filled_state_shares": {"Si": 0.01, "O": 0.95, "Hf": 0.03, "Y": 0.01, "Sc": 0.0}, "lowest_empty_state_shares": {"Si": 0.02, "O": 0.32, "Hf": 0.11, "Y": 0.09, "Sc": 0.46}, "threshold_shift_V": -0.559, "largest_force_left_eV_per_angstrom": 0.11, "dopants": {"Sc": {"effective_coordination_number": 4.95, "oxygen_bond_angstrom": 2.096, "share_of_its_oxygens_on_Si": 0.39, "share_of_its_oxygens_on_Hf": 0.61}, "Y": {"effective_coordination_number": 5.06, "oxygen_bond_angstrom": 2.247, "share_of_its_oxygens_on_Si": 0.67, "share_of_its_oxygens_on_Hf": 0.48}}, "Si_O_Si_bridges": 40, "oxygens_on_one_Si": 16, "O_O_bonds": 0}, "structure_from_the_learned_potentials": {"cell_angstrom": [10.5, 10.5, 29.0], "elements": "Si Si O O O O Si Si O Si Si Si O O Si O O O O O Si Si Si O Si Si O O Si Si O Si O O O O O Si Si O O O O O O O O O O O Si O Si O O O Si O O O Si O O O O O O O O Si Si O O O O O Hf Hf Hf O O O Hf O O O O O Hf O Hf O Hf O O O O Hf O O Hf O Hf Hf Hf O O Hf Hf O Hf O O O O O Hf O O O O O Hf Hf Hf O Hf O Hf O O O O O O Hf O O O O O Hf O Hf O Y Y O Y O O O O Sc O Sc O O O Y Sc O Sc O", "tags": "11101110100010000010101010011111000100001110011001001010010111100110010111211111121212222121212112221222111211222212111221212112221111222222112111111111111111111111", "positions_angstrom": [[1.409, 1.785, 11.665], [8.2, 0.945, 9.508], [1.953, 5.704, 9.837], [2.651, 1.291, 7.456], [4.608, 9.109, 14.16], [8.807, 0.014, 10.827], [2.832, 2.394, 14.522], [8.625, 1.405, 6.346], [8.417, 8.804, 12.93], [2.862, 2.906, 7.386], [1.826, 6.92, 8.739], [10.411, 3.842, 6.297], [3.347, 3.979, 14.689], [6.499, 3.457, 7.62], [7.624, 4.631, 7.664], [4.256, 3.054, 6.465], [7.015, 5.874, 6.84], [8.949, 10.359, 5.924], [3.304, 6.234, 16.314], [7.37, 8.236, 5.798], [0.638, 9.164, 14.747], [3.783, 0.12, 7.494], [2.575, 4.226, 10.225], [3.461, 9.398, 6.462], [7.74, 9.406, 11.613], [7.291, 8.768, 9.004], [8.755, 1.414, 7.99], [8.003, 5.581, 14.021], [8.936, 4.512, 13.255], [7.622, 3.942, 10.484], [8.758, 3.131, 14.162], [5.019, 3.575, 11.913], [2.096, 7.242, 5.593], [6.136, 8.044, 8.114], [7.091, 1.838, 5.86], [10.404, 7.541, 14.737], [9.135, 4.276, 7.21], [0.604, 6.722, 6.08], [6.324, 7.329, 6.651], [3.176, 3.6, 8.845], [2.096, 6.227, 13.969], [10.448, 1.612, 12.257], [7.88, 2.359, 10.192], [7.843, 4.937, 9.228], [9.776, 2.42, 5.715], [7.373, 8.229, 10.529], [1.805, 8.348, 9.684], [1.421, 3.504, 6.88], [3.222, 7.095, 7.916], [8.629, 4.314, 11.692], [3.409, 7.758, 6.438], [8.639, 8.682, 8.045], [3.372, 5.571, 14.834], [4.869, 7.239, 5.929], [3.711, 9.406, 11.436], [10.0, 7.893, 5.816], [8.78, 8.806, 6.397], [2.348, 2.013, 13.0], [7.026, 10.352, 9.252], [6.091, 4.144, 10.841], [0.58, 6.063, 14.552], [4.545, 6.476, 14.18], [1.482, 3.153, 10.762], [5.224, 0.85, 7.269], [3.758, 9.966, 8.954], [10.444, 5.088, 13.43], [3.666, 4.435, 11.429], [0.204, 5.249, 5.46], [0.657, 6.54, 7.698], [2.71, 9.694, 10.169], [5.748, 2.313, 6.748], [1.855, 0.508, 10.675], [3.171, 4.388, 18.364], [0.722, 3.871, 17.928], [7.757, 2.418, 23.535], [8.756, 2.455, 19.621], [7.181, 5.93, 18.017], [4.805, 4.034, 19.454], [4.636, 7.898, 19.508], [0.648, 5.321, 15.966], [6.683, 9.114, 15.885], [2.507, 5.923, 23.528], [9.86, 7.717, 19.285], [10.198, 2.421, 23.478], [8.579, 4.226, 17.494], [7.759, 5.917, 23.53], [2.5, 9.422, 23.532], [10.152, 7.674, 21.521], [8.903, 7.67, 23.107], [2.98, 7.265, 18.674], [6.316, 9.418, 22.007], [0.764, 5.833, 19.743], [8.904, 0.667, 23.11], [8.657, 5.919, 19.526], [7.43, 4.164, 21.718], [6.558, 6.194, 15.989], [8.847, 9.574, 19.159], [3.65, 0.669, 23.108], [4.903, 0.668, 21.523], [7.432, 0.666, 21.721], [1.763, 5.815, 17.815], [4.903, 7.667, 21.521], [3.651, 7.671, 23.104], [3.653, 4.17, 23.109], [10.049, 0.763, 19.265], [6.07, 9.416, 19.864], [3.954, 1.456, 17.595], [1.067, 5.923, 22.001], [4.83, 0.716, 19.394], [5.76, 5.921, 19.815], [6.317, 5.917, 22.006], [7.431, 7.669, 21.719], [4.903, 4.168, 21.524], [10.154, 0.669, 21.522], [0.78, 9.296, 19.802], [10.2, 5.922, 23.475], [5.016, 7.883, 15.858], [3.554, 2.336, 19.88], [4.056, 9.302, 16.897], [2.181, 7.673, 21.713], [2.182, 0.672, 21.716], [3.526, 9.665, 19.477], [6.316, 2.415, 22.008], [7.39, 2.449, 17.931], [1.064, 9.422, 22.002], [0.828, 2.419, 19.914], [2.252, 2.427, 18.345], [10.195, 9.422, 23.477], [1.067, 2.421, 22.004], [2.506, 2.422, 23.533], [6.668, 10.462, 12.276], [0.664, 7.592, 17.794], [9.201, 1.506, 17.384], [6.112, 2.418, 19.799], [4.942, 9.418, 23.475], [8.904, 4.166, 23.105], [4.948, 2.418, 23.481], [4.949, 5.922, 23.481], [7.752, 9.418, 23.54], [2.182, 4.171, 21.718], [5.663, 3.888, 13.37], [9.822, 4.18, 19.43], [10.153, 4.167, 21.519], [2.069, 9.19, 17.983], [6.634, 2.368, 15.974], [8.872, 0.842, 13.296], [10.167, 3.066, 16.124], [1.534, 9.274, 16.052], [8.154, 7.706, 14.918], [4.129, 1.392, 14.618], [8.452, 7.556, 17.536], [1.692, 2.298, 15.67], [6.379, 0.588, 17.928], [6.622, 4.198, 15.008], [1.525, 9.109, 13.417], [4.732, 0.328, 12.727], [6.075, 4.16, 17.901], [4.759, 2.001, 11.74], [5.842, 7.612, 17.929], [3.239, 7.964, 12.974], [7.233, 9.203, 17.994], [9.842, 10.131, 14.77], [5.121, 0.606, 16.201], [1.258, 0.642, 18.105]]}, "structure_after_r2SCAN": {"cell_angstrom": [10.5, 10.5, 29.0], "elements": "Si Si O O O O Si Si O Si Si Si O O Si O O O O O Si Si Si O Si Si O O Si Si O Si O O O O O Si Si O O O O O O O O O O O Si O Si O O O Si O O O Si O O O O O O O O Si Si O O O O O Hf Hf Hf O O O Hf O O O O O Hf O Hf O Hf O O O O Hf O O Hf O Hf Hf Hf O O Hf Hf O Hf O O O O O Hf O O O O O Hf Hf Hf O Hf O Hf O O O O O O Hf O O O O O Hf O Hf O Y Y O Y O O O O Sc O Sc O O O Y Sc O Sc O", "tags": "11101110100010000010101010011111000100001110011001001010010111100110010111211111121212222121212112221222111211222212111221212112221111222222112111111111111111111111", "positions_angstrom": [[1.341, 1.748, 11.584], [8.23, 0.903, 9.5], [1.972, 5.705, 9.839], [2.651, 1.291, 7.456], [4.642, 8.973, 13.998], [8.87, -0.082, 10.746], [2.9, 2.231, 14.384], [8.625, 1.405, 6.346], [8.5, 8.712, 12.863], [2.862, 2.906, 7.386], [1.826, 6.92, 8.739], [10.411, 3.842, 6.297], [3.422, 3.798, 14.461], [6.499, 3.457, 7.62], [7.624, 4.631, 7.664], [4.256, 3.054, 6.465], [7.015, 5.874, 6.84], [8.949, 10.359, 5.924], [3.381, 6.048, 16.012], [7.37, 8.236, 5.798], [0.776, 8.947, 14.416], [3.783, 0.12, 7.494], [2.556, 4.208, 10.22], [3.461, 9.398, 6.462], [7.812, 9.322, 11.568], [7.291, 8.768, 9.004], [8.755, 1.414, 7.99], [8.17, 5.405, 13.941], [9.031, 4.357, 13.091], [7.57, 3.876, 10.41], [8.815, 2.984, 13.987], [5.005, 3.455, 11.796], [2.096, 7.242, 5.593], [6.136, 8.044, 8.114], [7.091, 1.838, 5.86], [10.504, 7.353, 14.432], [9.135, 4.276, 7.21], [0.604, 6.722, 6.08], [6.324, 7.329, 6.651], [3.176, 3.6, 8.845], [2.194, 6.043, 13.668], [10.358, 1.607, 12.119], [7.861, 2.295, 10.177], [7.843, 4.937, 9.228], [9.776, 2.42, 5.715], [7.372, 8.17, 10.497], [1.783, 8.343, 9.651], [1.421, 3.504, 6.88], [3.222, 7.095, 7.916], [8.582, 4.271, 11.579], [3.409, 7.758, 6.438], [8.639, 8.682, 8.045], [3.461, 5.389, 14.534], [4.869, 7.239, 5.929], [3.751, 9.39, 11.333], [10.0, 7.893, 5.816], [8.78, 8.806, 6.397], [2.247, 1.912, 12.936], [7.026, 10.352, 9.252], [6.016, 4.04, 10.677], [0.681, 5.876, 14.245], [4.633, 6.291, 13.877], [1.453, 3.132, 10.711], [5.224, 0.85, 7.269], [3.758, 9.966, 8.954], [10.559, 4.885, 13.13], [3.654, 4.375, 11.42], [0.204, 5.249, 5.46], [0.657, 6.54, 7.698], [2.679, 9.686, 10.133], [5.748, 2.313, 6.748], [1.807, 0.479, 10.612], [3.209, 4.087, 17.954], [0.734, 3.628, 17.611], [7.756, 2.12, 23.159], [8.762, 2.166, 19.267], [7.194, 5.631, 17.722], [4.819, 3.722, 19.068], [4.644, 7.63, 19.146], [0.738, 5.097, 15.64], [6.735, 8.865, 15.629], [2.506, 5.624, 23.152], [9.904, 7.425, 18.922], [10.198, 2.123, 23.102], [8.595, 3.934, 17.121], [7.758, 5.618, 23.154], [2.499, 9.124, 23.156], [10.151, 7.375, 21.145], [8.902, 7.372, 22.731], [2.986, 6.956, 18.389], [6.316, 9.12, 21.631], [0.772, 5.567, 19.382], [8.903, 0.369, 22.734], [8.675, 5.625, 19.184], [7.429, 3.866, 21.342], [6.56, 5.928, 15.713], [8.882, 9.285, 18.817], [3.65, 0.371, 22.732], [4.902, 0.37, 21.147], [7.431, 0.367, 21.345], [1.808, 5.541, 17.488], [4.902, 7.369, 21.145], [3.65, 7.372, 22.728], [3.652, 3.872, 22.733], [10.087, 0.468, 18.91], [6.084, 9.136, 19.505], [3.99, 1.115, 17.23], [1.066, 5.624, 21.625], [4.825, 0.414, 19.024], [5.788, 5.594, 19.445], [6.316, 5.618, 21.63], [7.43, 7.371, 21.343], [4.902, 3.87, 21.148], [10.153, 0.371, 21.146], [0.793, 8.997, 19.447], [10.199, 5.624, 23.099], [5.085, 7.59, 15.594], [3.574, 2.046, 19.482], [4.169, 8.964, 16.741], [2.18, 7.375, 21.337], [2.181, 0.374, 21.34], [3.516, 9.374, 19.196], [6.315, 2.117, 21.632], [7.418, 2.13, 17.594], [1.063, 9.124, 21.626], [0.841, 2.124, 19.527], [2.275, 2.129, 17.923], [10.194, 9.124, 23.101], [1.066, 2.123, 21.628], [2.505, 2.124, 23.157], [6.757, 10.396, 12.223], [0.702, 7.333, 17.418], [9.262, 1.231, 17.042], [6.125, 2.126, 19.423], [4.941, 9.12, 23.099], [8.903, 3.868, 22.729], [4.947, 2.12, 23.105], [4.948, 5.624, 23.105], [7.751, 9.12, 23.164], [2.181, 3.873, 21.342], [5.754, 3.711, 13.21], [9.832, 3.886, 19.087], [10.152, 3.869, 21.143], [2.117, 8.901, 17.651], [6.747, 2.004, 15.612], [8.891, 0.699, 13.251], [10.21, 2.847, 15.851], [1.761, 8.966, 15.667], [8.26, 7.454, 14.8], [4.172, 1.213, 14.386], [8.498, 7.262, 17.193], [1.858, 2.141, 15.627], [6.414, 0.297, 17.589], [6.753, 3.932, 14.847], [1.581, 8.873, 13.04], [4.787, 0.222, 12.574], [6.102, 3.846, 17.492], [4.679, 1.9, 11.584], [5.915, 7.308, 17.63], [3.356, 7.795, 12.708], [7.255, 8.93, 17.713], [10.086, 10.031, 14.552], [5.189, 0.23, 15.863], [1.287, 0.322, 17.751]]}, "run_times": ["melt and quench of 2 cells with the learned potential PET-MAD, 64 runs (164 atoms): 2,066 to 5,312 s each on 4 vCPUs (AMD EPYC, Intel Xeon).", "r²SCAN relaxation, 128 runs (164 atoms): 88 to 698 s each on 16 vCPUs (AMD EPYC, Intel Xeon).", "HSE06 single point, 4 runs (164 atoms): 453 to 908 s each on 16 vCPUs (AMD EPYC, Intel Xeon)."]}